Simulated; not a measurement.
{"formula": "Sc2Pt2Al", "space_group": "C2/c", "property": "orbital make-up of the electronic states", "method": {"name": "r²SCAN, with Löwdin's projections of the states", "program": "our DFT code", "known_error": "In our tests on 61 crystals, our DFT code and VASP agreed within 0.05 eV on a centre and 1 point on a share nine times in ten, but another choice of orbitals often changes a share by 10 to 60% of itself, and typically moves a centre by 0.1 eV, or by 0.3 for an early metal's d and 0.7 for a metal's p."}, "notes": ["Our DFT code projects the states on free atoms' orbitals, made orthogonal by Löwdin's method, and our own script averages over energy, so counts and shares are approximate.", "A shell's centre is the mean energy of the middle 80% of its filled states, over all its element's atoms, and its marks are the means around their 10% and 90% points. Its count includes its share of the bonds, so a formally empty shell has one too.", "Energies are from the Fermi level, and states are counted down to −12 eV, or −17 for Sc 3d and Al 3p. A shell may have gaps between its marks, so its centre is a mean and needn't be a level. Weight in a distant band can pull a mark far out, and the centre too.", "Densities of states are of both spins, and are converged to about 5%, except beside narrow peaks and in dips. Those at the Fermi level are averaged over about 0.1 eV, so beside a steep edge they take in its tail.", "The rest of the states lies in shells that aren't named, such as most elements' outer s, or in no orbital, as between the atoms. Most metals' empty p shells aren't projected on, so their neighbours' counts and shares take in part of that weight.", "The d shell of Sc is wide enough to take in part of the neighbours' states, so its weight in the filled states and at the Fermi level can be too high.", "These states are calculated without spin–orbit coupling, which would split Pt 5d."], "structure": {"cell": {"a": 9.597, "b": 5.202, "c": 7.576, "beta": 104.94}, "sites": [["Sc", "8f", 0.1514, 0.1531, 0.151], ["Pt", "8f", 0.1293, 0.362, 0.5018], ["Al", "4e", 0, 0.6675, 0.25]], "relaxed_in": "r²SCAN", "starting_structure": "a calculated one from the Alexandria database"}, "values": {"filled_shells": {"Sc 3d": {"electrons_per_atom": 1.7, "centre_eV": -2.41, "lower_mark_eV": -5.4, "upper_mark_eV": -0.2}, "Pt 5d": {"electrons_per_atom": 9.0, "centre_eV": -4.12, "lower_mark_eV": -5.6, "upper_mark_eV": -2.4}, "Al 3p": {"electrons_per_atom": 2.6, "centre_eV": -3.19, "lower_mark_eV": -6.3, "upper_mark_eV": -0.4}}, "states_at_the_fermi_level_per_eV_per_atom": 0.57, "mean_states_per_eV_per_atom_in_ranges_from_the_fermi_level": {"−1.5 to 0 eV": 0.48, "−0.3 to 0 eV": 0.61, "0 to 0.3 eV": 0.65, "0 to 1.5 eV": 0.82}, "shares_at_the_fermi_level_percent": {"Sc 3d": 55, "Al 3p": 18, "Pt 5d": 10, "the rest": 16}, "states_at_the_fermi_level_per_eV_per_atom_of_its_element": {"Sc 3d": 0.79, "Pt 5d": 0.15, "Al 3p": 0.52}}, "ground_state": {"method": "r²SCAN", "program": "our DFT code", "energy_above_hull_meV_per_atom": 81, "magnetic_order": "none"}, "notes_on_the_results": {"notes": ["Within 1.5 eV of the Fermi level the density of states, per eV and atom and averaged over about 0.1 eV, is highest (0.98) at the upper end of that range. Within 1.5 eV of the Fermi level it is lowest (0.36) at the lower end of that range."]}, "run_times": {"this_property": ["Our DFT code, r²SCAN single point with density of states (10 atoms, 320 k-points, 2,025-point k-mesh for the density of states): 67 s on 16 vCPUs (Intel Xeon)."]}}